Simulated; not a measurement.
{"formula": "Rb2Pu2ZrSe6", "space_group": "C2/m", "property": "magnetic ground state among collinear orders", "method": {"name": "r²SCAN+rVV10", "program": "dft", "known_error": "On compounds of Ce, Yb and the actinides in our tests, it told rightly whether a magnet has a net moment or is an antiferromagnet in 29 of 41, and gave moments to 30 of 43 that have no magnetic order."}, "notes": ["The moments are spins alone, and a site's is that within a sphere whose radius is about 0.4 of its atom's shortest bond.", "A label such as Se1 counts that element's sites, in the structure's order.", "The values with spin–orbit coupling rest on a further run, with no atom moved and the spins started along c. All the others leave it out. A small change in an actinide's spin doesn't show that the coupling matters little.", "A partly filled 5f shell has several states in r²SCAN, and a calculation can end in one that is up to 0.1 eV per atom above the lowest, with another gap and another ranking of the magnetic orders.", "The moments on plutonium are the spins alone, without the orbital moment, which opposes the spin and is usually as large or larger. The real moments on plutonium, and their order, may be quite different, or they may vanish. With five 5f electrons plutonium's real moment is about 1 μB at most, and with six it is zero, so a larger spin here doesn't mean a larger real moment.", "r²SCAN puts the filled 5f levels of plutonium too high and the empty ones too low, so the real gap may be much wider than r²SCAN's."], "caution": "Some of these results are doubtful; see the notes after them.", "structure": {"cell": {"a": 7.24, "b": 12.308, "c": 8.371, "beta": 107.17}, "sites": [["Rb", "4g", 0, 0.1716, 0], ["Pu", "4h", 0, 0.3332, 0.5], ["Zr", "2c", 0, 0, 0.5], ["Se", "4i", 0.2451, 0, 0.3078], ["Se", "8j", 0.2244, 0.1561, 0.694]], "relaxed_in": "r²SCAN+rVV10", "starting_structure": "a calculated one from the Alexandria database"}, "values": {"magnetic_order": "ferromagnetic", "kind_of_order_is_decided_in_this_method": false, "net_moment_μB_per_formula_unit": 10.0, "magnetisation_T": 0.33, "site_moments_μB": {"Pu": 4.8, "Zr": 0.05, "Se1": -0.05, "Se2": -0.05}, "with_spin_orbit": {"sizes_of_spin_moments_μB": {"Pu": 4.63}, "net_spin_moment_μB_per_formula_unit": 9.72}, "without_it_on_the_same_k_points": {"sizes_of_spin_moments_μB": {"Pu": 4.8}, "net_spin_moment_μB_per_formula_unit": 10.0}, "list_of_orders": [{"order": "spins opposed in none of the Pu–Pu pairs at 4.11 Å, none at 4.16 Å and all at 8.34 Å", "energy_meV_per_magnetic_atom": -0.1}, {"order": "parallel spins", "energy_meV_per_magnetic_atom": 0}, {"order": "spins opposed in none of the Pu–Pu pairs at 4.11 Å, half at 4.16 Å and half at 8.34 Å", "energy_meV_per_magnetic_atom": 1.5}, {"order": "spins opposed in none of the Pu–Pu pairs at 4.11 Å, half at 4.16 Å and none at 8.34 Å", "energy_meV_per_magnetic_atom": 1.7}, {"order": "spins opposed in all of the Pu–Pu pairs at 4.11 Å, none at 4.16 Å and none at 8.34 Å", "energy_meV_per_magnetic_atom": 5.7}]}, "ground_state": {"method": "r²SCAN+rVV10", "program": "dft", "energy_above_hull_meV_per_atom": 5}, "notes_on_the_results": {"notes": ["By their coarse meshes of k-points, the list's energies can be several meV off.", "The magnetic order is undecided, since the lowest states are too close to rank with confidence. One of them has opposed spins and no net moment, and the values are for another.", "This is the lowest state found from 11 collinear starts. The list's distances and energies, per Pu, are from rougher runs with fewer k-points, on the structure relaxed from parallel spins. With the full k-points, and relaxed only where that promised a gain, the best other state lies within 0.1 meV per Pu of it. In the rougher runs, an opposed order at +1.5 meV per Pu has a gap in r²SCAN+rVV10 that is 0.42 eV wider than parallel spins'. The list leaves out further states, from +5.9 up."]}}